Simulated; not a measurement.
{"step": "CuO(cod)* → Cu(cod)* + O*", "abbreviations": {"cod": "1,5-cyclooctadiene, C8H12"}, "face": "Cu(111)", "about": "Part of a network of reactions for the thermal atomic layer deposition of Cu on itself. The slab was cut from the crystal at rev-vdW-DF2's lattice (a = 3.608 Å), and is 6.2 Å thick, with its lowest 50% of atoms held. In rev-vdW-DF2's tests of this slab with Cl, CO and an adatom, a finer k-mesh than the energies' moved an energy of adsorption by up to 0.02 eV (1.4%), a wider cell (where the site was the same) by 0.03 eV (2.2%), and more held layers by 0.04 eV (3.0%), where the percentages are of those energies' mean size.", "method": "Plane-wave PAW DFT in our DFT code. rev-vdW-DF2 made the structures and vibrations, from starts that learned potentials proposed, and r²SCAN+rVV10, optB88-vdW and RPBE are single points on those structures. optB88-vdW is close kin to rev-vdW-DF2, so their agreement shows little, and RPBE has no dispersion, so it binds large fragments too weakly. A star marks what is adsorbed. Each fragment is alone in its cell on a clean face, where a film that grows is crowded and rough. Energies are electronic, with no zero-point energy unless they say so. The slab is Cu100, with its lowest 50 atoms held, in a cell of 1.41 nm² by 25 Å, with a dipole correction. Its k-mesh is 2×2 shifted for structures and 3×3 shifted for energies, which are extrapolated from a Gaussian smearing of 0.2 eV. Each energy had a search for lower electronic states. rev-vdW-DF2's also tested for a magnet, and the other methods have spin only where it found one. Wavenumbers are with the slab held still, so by the reduced mass the stretch of a bond to one of its atoms is too low, by up to about half where that atom is much the lighter. Reactants and products are each at their lowest found, and apart, from runs that aren't among those timed here. Atoms count as bonded within 1.22 times the sum of their covalent radii plus 0.1 Å, and hollows of different stacking aren't told apart.", "search": "The learned potential PET-MAD began 18 scans and 40 guesses with the bonds half made, and refined the lowest, which it also tried at 24 other places. Another learned potential climbed from 32 copies of the lowest tops. DFT tried 4 of the lowest paths, and a lower one may exist. Moves between sites and conformers are taken to be faster than the step. One calculator jumped between all these structures, which is the likely cause of any warning on its trajectory's energy.", "known_errors": ["Against 15 barriers of small molecules on Ru, Rh, Ir and NiAl, derived from measurements (three are those of functionals that match molecular beams, one of them RPBE), the mean absolute error was 0.41 eV (46% of the mean size) in rev-vdW-DF2, 0.50 (55%) in r²SCAN+rVV10, 0.35 (39%) in optB88-vdW and 0.16 (18%) in RPBE. On average rev-vdW-DF2 put the 7 from the gas 0.56 eV (77%) too low, the 5 splittings on the surface 0.29 eV (31%) too low and the 3 recombinations 0.28 eV (22%) too high. In rev-vdW-DF2, 29 differences between them of over 0.2 eV (0.87 on average) were 58% off, and 86% had the right sign. So rev-vdW-DF2 missed our pass mark (0.2 eV and 25%, with differences under 50% off and 85% right in sign). RPBE met it. Trends between faces are barely tested. No measured case had a halogen, a precursor or a large ligand, or was on Mo or a silicide.", "In all 26 whole reactions that were checked against tabulated enthalpies (of metal halides, carbonyls and RuO₄), all four methods put the way from the gaseous precursor to the film too far uphill, by a mean 1.6 to 1.9 eV a molecule (47% to 57% of the mean size). Their spread doesn't show this error, and how it's shared among the steps is unknown.", "A random 162 steps were searched again on PET-MAD alone, about three times as hard and from another seed. In rev-vdW-DF2 its top was over 0.1 eV lower (about 14% of a typical barrier) in 24, and that much higher in 11. Only 10 of the lower ones were converged saddles that lead to the products, and those were at most 0.5 eV lower.", "As a test of the program alone, VASP made r²SCAN+rVV10 single points on the same structures for 1099 steps of smaller fragments without spin. Its barriers differed from our DFT code's by a mean 0.004 eV (0.6% of their mean size), and by at most 0.03."], "outcome": "The top is a saddle that was converged on DFT's forces, with a negative curvature along its mode. DFT relaxations from its two sides gave the structures before and after it. Those could stop at 0.05 eV/Å, so either may be a shelf and no true minimum.", "top_above_the_reactants_eV": {"rev-vdW-DF2": 0.06, "r²SCAN+rVV10": 0.08, "optB88-vdW": 0.06, "RPBE": 0.05, "range": "0.03 eV, of values near zero (0.02 eV without RPBE)"}, "reaction_energy_eV": {"rev-vdW-DF2": 0.14, "r²SCAN+rVV10": 0.16, "optB88-vdW": 0.15, "RPBE": 0.06, "range": "0.10 eV, 78% of their mean size (0.02 eV without RPBE)", "signs": "agree"}, "rates": {"about": "By transition-state theory, at kT/h over the highest in free energy of the top and the two sides, with no tunnelling, diffusion or count of equivalent paths. Where two fragments meet, a constant is per site, and is to be multiplied by both coverages. The adsorbate's atoms vibrate harmonically on a rigid slab, with imaginary modes and those under 50 cm⁻¹ raised to that, which understates the entropy of what is loosely bound.", "°C": [200, 300, 400], "forward": {"rev-vdW-DF2_zero_point_change_to_the_top_eV": 0.0, "rev-vdW-DF2_prefactor_over_the_top_at_300_°C_per_s": "1.3e+12", "log10_rate_constant_per_s": {"rev-vdW-DF2": [11.4, 11.6, 11.7], "r²SCAN+rVV10": [11.3, 11.4, 11.5], "optB88-vdW": [11.3, 11.6, 11.7], "RPBE": [11.6, 11.7, 11.8], "range": [0.3, 0.3, 0.3], "range_without_RPBE": [0.1, 0.2, 0.2]}}, "backward": {"rev-vdW-DF2_zero_point_change_to_the_top_eV": 0.0, "rev-vdW-DF2_prefactor_over_the_top_at_300_°C_per_s": "1.6e+12", "log10_rate_constant_per_s": {"rev-vdW-DF2": [13.0, 12.9, 12.8], "r²SCAN+rVV10": [13.0, 12.9, 12.8], "optB88-vdW": [13.0, 13.0, 12.9], "RPBE": [12.3, 12.3, 12.3], "range": [0.7, 0.7, 0.6], "range_without_RPBE": [0.0, 0.1, 0.1]}}}, "in_rev-vdW-DF2": {"apart": {"CuO(cod)*": "Cu to 3 Cu; O to 3 Cu", "Cu(cod)*": "Cu to 3 Cu", "O*": "O to 3 Cu"}, "along_the_path": {"before": {"eV_against_the_top_on_the_structures_mesh": -0.05, "parting_Cu1–O22_Å": 2.06, "bonded": "Cu to 3 Cu; O to 3 Cu"}, "top": {"eV_against_the_top_on_the_structures_mesh": 0.0, "parting_Cu1–O22_Å": 2.66, "bonded": "Cu to 3 Cu; O to 3 Cu"}, "after": {"eV_against_the_top_on_the_structures_mesh": -0.09, "parting_Cu1–O22_Å": 3.82, "bonded": "Cu to 3 Cu; O to 3 Cu"}}, "at_the_top": {"bonds_to_the_slab_Å": {"Cu1–Cu(s)": [2.43, 2.49, 2.5], "O22–Cu(s)": [1.92, 1.92, 1.92]}, "own_bonds_Å": {"Cu1–C2": 2.27, "Cu1–C4": 2.22, "C2–C4": 1.37, "C4–C6": 1.51, "C6–C9": 1.55, "Cu1–C12": 2.26, "C9–C12": 1.51, "Cu1–C14": 2.21, "C12–C14": 1.37, "C14–C16": 1.5, "C2–C19": 1.51, "C16–C19": 1.55}, "bader_charge_e": -0.5, "bader_charges_e": {"Cu1": 0.37, "C2": -0.08, "C4": -0.1, "C6": 0.04, "C9": 0.05, "C12": -0.09, "C14": -0.09, "C16": 0.04, "C19": 0.05, "O22": -0.98}, "work_function_eV": {"clean": 5.04, "with_it": 3.95}, "d_band_centre_of_the_bonded_atoms_when_clean_eV": -2.45, "largest_move_of_a_slab_atom_Å": 0.14, "wavenumbers_cm-1": "27 35 45 49 87 96 132 160 178 204 224 272 303 313 347 350 392 414 473 495 644 658 721 738 806 813 842 855 891 945 961 970 984 995 1060 1069 1146 1164 1172 1212 1232 1243 1290 1298 1331 1340 1374 1379 1406 1414 1436 1468 1561 1569 2907 2910 2951 2961 2965 2974 2995 3007 3009 3012 3032 3034", "structure_Å": "Cu1 0.00 0.00 1.96; C2 -1.49 -0.39 3.61; H3 -2.42 -0.26 3.04; C4 -0.77 -1.52 3.38; H5 -1.20 -2.25 2.67; C6 0.50 -1.96 4.06; H7 0.24 -2.59 4.94; H8 1.03 -2.63 3.36; C9 1.45 -0.83 4.51; H10 1.12 -0.41 5.47; H11 2.44 -1.28 4.70; C12 1.63 0.27 3.50; H13 2.51 0.21 2.86; C14 0.88 1.42 3.40; H15 1.24 2.19 2.71; C16 -0.32 1.81 4.23; H17 -0.92 2.50 3.61; H18 0.01 2.38 5.11; C19 -1.23 0.64 4.69; H20 -0.80 0.15 5.57; H21 -2.19 1.07 5.00; O22 -1.40 2.14 1.22; Cu(s) -0.17 -1.53 0.00; Cu(s) -1.47 0.63 0.04; Cu(s) 1.17 0.70 -0.05; Cu(s) -2.77 2.94 0.13; Cu(s) -0.10 2.97 0.08"}}, "notes": ["Whatever has over nine atoms other than H is in a wider cell than the rest. Each energy is taken against its own cell's clean slab.", "In rev-vdW-DF2, r²SCAN+rVV10, optB88-vdW the top lies below the reactants or the products, so the barrier is only the rise to the higher of those."], "doubts": ["Some of these results are doubtful; see the notes after them."], "notes_on_the_results": {"doubts": ["On a rigid slab the saddle has no imaginary mode, so its lowest one is left out of the rates."]}, "run_times": ["a search for a fragment's poses with the learned potential PET-MAD (122 atoms): 956 s on 16 vCPUs (AMD EPYC).", "a search for a step's saddles with the learned potential PET-MAD (122 atoms): 1,047 s on 16 vCPUs (Intel Xeon).", "rev-vdW-DF2 search for a saddle and its ends in our DFT code, with the learned potential PET-MAD choosing the steps, 2 runs (122 atoms): 1,252 to 5,108 s each on 16 vCPUs (AMD EPYC, Intel Xeon).", "rev-vdW-DF2 relaxation of a slab in our DFT code (100 atoms): 52 s on 16 vCPUs (AMD EPYC).", "rev-vdW-DF2 single point on a slab in our DFT code, with a search for lower electronic states, 3 runs (100 to 122 atoms): 39 to 812 s each on 16 vCPUs (AMD EPYC, Intel Xeon).", "r²SCAN+rVV10 single point on a slab in our DFT code, with a search for lower electronic states, 2 runs (100 to 122 atoms): 264 to 372 s each on 16 vCPUs (AMD EPYC).", "optB88-vdW single point on a slab in our DFT code, with a search for lower electronic states, 2 runs (100 to 122 atoms): 194 to 339 s each on 16 vCPUs (Intel Xeon).", "RPBE single point on a slab in our DFT code, with a search for lower electronic states, 2 runs (100 to 122 atoms): 118 to 511 s each on 16 vCPUs (Intel Xeon).", "searches for saddles and their ends with a learned potential, and not DFT (122 atoms): 15 s on one shared H100.", "rev-vdW-DF2 force constants of an adsorbate by finite differences in our DFT code, 4 runs (122 atoms): 1,093 to 2,792 s each on 16 vCPUs (AMD EPYC, Intel Xeon)."]}